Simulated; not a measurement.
{"formula": "Hf5N2", "space_group": "C2/c", "property": "surface energy and work function", "of": {"face": "(3 0 1)", "termination": "Hf5N2, with Hf5N2 at 1.62 Å beneath it as cut"}, "method": {"name": "r²SCAN on a slab", "program": "dft", "known_error": "In our r²SCAN tests, work functions were 0.2 eV too low on average and up to 0.7 (37 faces of 16 crystals), and five elements' mean surface energies within 21% of measurement; compounds' are untested."}, "notes": ["The surface stress is rough: in our test on one face of a metal, it went from 0.8 to 1.9 N/m with the mesh and the thickness.", "The cut breaks 42.3 Hf–Hf (3.10 to 3.38 Å) and 11.3 Hf–N (2.22 to 2.26 Å) bonds per nm², for the two new faces together.", "The slab is bare and stoichiometric. A learned potential (PET-OMat) chose its cut and starting positions, from which r²SCAN relaxed it. A reconstruction may have been missed, and no other thickness was tried.", "The values leave out spin–orbit coupling."], "structure": {"cell": {"a": 14.201, "b": 5.502, "c": 6.095, "beta": 104.47}, "sites": [["Hf", "4e", 0, 0.0885, 0.25], ["Hf", "8f", 0.1024, 0.4258, 0.9634], ["Hf", "8f", 0.2027, 0.0749, 0.6394], ["N", "8f", 0.1507, 0.2478, 0.3018]], "relaxed_in": "r²SCAN", "starting_structure": "a calculated one from the Alexandria database", "slab": {"atoms": 98, "thickness_A": 11.4, "surface_cell": {"a": 5.5, "b": 25.8, "gamma": 90.0}}}, "values": {"surface_energy_J_per_m2": 2.38, "work_function_eV": 3.21, "tensile_surface_stress_averaged_over_directions_N_per_m": 1.2, "outer_atoms_move_out_from_slab_middle_A": {"Hf": {"least": -0.16, "greatest": -0.04}, "N": {"least": -0.23, "greatest": -0.1}}}, "ground_state": {"method": "r²SCAN", "program": "dft", "energy_above_hull_meV_per_atom": 24, "magnetic_order": "none"}, "run_times": {"this_property": ["The learned potential PET-OMat, first guess at the structure, which DFT may not use (14 atoms): 11 s on 4 vCPUs (AMD EPYC).", "The learned potential PET-OMat, screening and relaxations of candidate slabs, 4 runs (at most 112 atoms): from 52 s (1 face) to 4.8 min (20 faces) on 16 vCPUs (AMD EPYC), summing to 7.8 min.", "r²SCAN relaxation in a fixed cell (28 atoms, 42 k-points, cell with vacuum, 5 steps): 91 s on 4 vCPUs (AMD EPYC 9R45).", "r²SCAN single point, 2 runs: 1.7 min (28 atoms, 90 k-points, cell with vacuum) and 2.5 min (14 atoms, 900 k-points) on 4 vCPUs (Intel Xeon).", "r²SCAN single point (28 atoms, 450 k-points): 2.4 min on 16 vCPUs (Intel Xeon).", "r²SCAN relaxation in a fixed cell, 4 runs (cell with vacuum): from 2.8 min (56 atoms, 24 k-points, 5 steps) to 12 min (98 atoms, 14 k-points, 7 steps) on 16 vCPUs (Intel Xeon), summing to 31 min.", "r²SCAN single point, 6 runs: from 75 s (14 atoms, 1,200 k-points) to 10 min (98 atoms, 24 k-points, cell with vacuum) on 16 vCPUs (Intel Xeon), summing to 35 min.", "Together these used 21 vCPU-hours.", "These runs were for 5 cuts of its faces together."]}}